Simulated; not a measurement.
{"formula": "PrScO3", "space_group": "Pnma", "property": "electric field gradients and quadrupole couplings", "method": {"name": "r²SCAN", "program": "our DFT code", "known_error": "In our tests on 74 crystals, 83 quadrupole couplings of various elements lay typically 10% from the measured ones, and within 25% four times in five, though small ones can be far off."}, "notes": ["The gradients are for atoms at rest. Vzz is the tensor's principal value of largest size. A coupling is the size of eQVzz/h, for the isotope's tabulated quadrupole moment Q (Stone, IAEA, INDC(NDS)-0833, 2021). A site's number counts its element's sites in the structure's order.", "Any hyperfine field from the 4f moments of Pr is left out.", "The remaining notes are on the crystal's structure and ground state.", "Pr is calculated as trivalent, with its 4f electrons held in the core, so their moment and levels are left out. Its PAW file is pslibrary's, regenerated with an added f projector that was set by agreement with VASP.", "Pr's filled 4f level can really lie above the anions' bands, and narrow the gap greatly.", "The gap in r²SCAN is usually too narrow, unless a real 4f level lies inside it."], "caution": "Some of these results are doubtful; see the notes after them.", "values": {"sites": {"Pr": {"Vzz_1e21_V_per_m2": null}, "Sc": {"Vzz_1e21_V_per_m2": -0.74, "asymmetry": 0.87, "Vzz_axis": "at 20° to its shortest bond (to O)", "isotope": "45Sc", "quadrupole_coupling_size_MHz": 3.94, "highest_NQR_line_MHz": 0.776}, "O1": {"Vzz_1e21_V_per_m2": 1.03, "asymmetry": 0.23, "isotope": "17O", "quadrupole_coupling_size_MHz": 0.639, "highest_NQR_line_MHz": 0.19}, "O2": {"Vzz_1e21_V_per_m2": 2.15, "asymmetry": 0.3, "isotope": "17O", "quadrupole_coupling_size_MHz": 1.33, "highest_NQR_line_MHz": 0.393}}}, "structure": {"cell": {"a": 5.812, "b": 8.054, "c": 5.618}, "sites": [["Pr", "4c", 0.0536, 0.25, 0.4855], ["Sc", "4a", 0, 0, 0], ["O", "4c", 0.4638, 0.25, 0.603], ["O", "8d", 0.2023, 0.5548, 0.7017]], "relaxed_in": "r²SCAN", "starting_structure": "a measured one from the Crystallography Open Database"}, "ground_state": {"method": "r²SCAN", "program": "our DFT code", "energy_above_hull_meV_per_atom": 0, "magnetic_order_without_4f_moments": "none"}, "notes_on_the_results": {"notes": ["In 10²¹ V/m², Vzz comes out as −12.5 (asymmetry 0.28) at Pr. That isn't given as a value, since the 4f electrons are frozen as a round shell, which leaves out their own gradient.", "Where the asymmetry is near 1, Vzz's sign and axis say little."]}, "run_times": {"this_property": ["Our DFT code, r²SCAN single point with electric field gradients (20 atoms, 150 k-points): 14 s on 4 vCPUs (AMD EPYC)."]}}